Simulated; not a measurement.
{"formula": "EuTi(BO3)2", "space_group": "R-3", "property": "effective masses", "method": {"name": "r²SCAN without spin–orbit coupling or phonons, as the bare bands' conductivity masses, averaged over each edge's carriers at 300 K", "program": "The DFT code and BoltzTraP2 26.3.1"}, "notes": ["A carrier's mass is the harmonic mean over directions.", "The distance to the next band is the least at one k-point, among the states within 0.1 eV of the edge.", "A density-of-states mass is that of one band with both spins which would hold as many carriers.", "Spin–orbit coupling on its heavy atoms can change the masses markedly.", "The moments are held in their order, which a real crystal may have lost at 300 K. Another order, even of nearly the same energy, can halve or double a heavy mass.", "r²SCAN puts europium's filled 4f states too high, so the holes here may be theirs where a real crystal's aren't.", "Coordinates of k are in the reciprocal axes of the conventional cell.", "The remaining notes are on the crystal's structure and ground state.", "r²SCAN can make the volume of a compound of divalent Eu 5% too small.", "r²SCAN puts europium's filled 4f states too high, so the real gap may be much wider than r²SCAN's.", "r²SCAN can choose the wrong magnetic order, or give one to a crystal that really has none."], "caution": "Some of these results are doubtful; see the notes after them.", "values": {"electron_mass_mₑ": 3.5, "electron_masses_by_direction_mₑ": {"in the ab plane": 3.8, "along c": 3.1}, "electron_density_of_states_mass_mₑ": 4.2, "effective_density_of_conduction_states_at_300_K_per_cm3": 2.1e+20, "conduction_bottom_at": "zone-boundary point k = (0, 0.5, 1)", "distance_to_the_next_conduction_band_of_its_spin_eV": 0.0, "distance_to_the_conduction_bottom_of_the_other_spin_eV": 0.31, "hole_mass_mₑ": 27, "hole_masses_by_direction_mₑ": {"in the ab plane": 28, "along c": 26}, "hole_density_of_states_mass_mₑ": 22, "effective_density_of_valence_states_at_300_K_per_cm3": 2.6e+21, "valence_top_at": "zone-boundary point k = (0, 0.5, 1)", "distance_to_the_next_valence_band_of_its_spin_eV": 0.0, "distance_to_the_valence_top_of_the_other_spin_eV": "over 3"}, "structure": {"cell": {"a": 4.891, "c": 16.067}, "sites": [["Eu", "3a", 0, 0, 0], ["Ti", "3b", 0, 0, 0.5], ["B", "6c", 0, 0, 0.2367], ["O", "18f", 0.0279, 0.4196, 0.9059]], "relaxed_in": "r²SCAN", "starting_structure": "a calculated one from the Open Quantum Materials Database"}, "ground_state": {"method": "r²SCAN", "program": "dft", "energy_above_hull_meV_per_atom": 6, "magnetic_order": "ferromagnetic"}, "notes_on_the_results": {"notes": ["Holes, whose edge lies at the zone-boundary point k = (0, 0.5, 1): 27.9 mₑ in the ab plane and 25.9 along c, with a harmonic mean of 27.2. Their density-of-states mass, that of one band with both spins which would hold as many carriers as all their valleys do, is 22.0 mₑ. At the edge's own wavevector, the next band of its spin lies 0.04 eV lower. Among the states within 0.1 eV of the edge, that vertical distance falls to zero. The other spin's edge lies about 3.54 eV lower.", "The gap of these bands, 0.11 eV, is well under HSE06's, 0.94, so their edges may be other states than the real ones, or have other shapes."], "on_the_method": {"known_error": "We have no test on magnets or on bands as narrow as its electrons' and holes', whose masses depend strongly on the functional, and whose real carriers often hop as small polarons."}}, "run_times": {"this_property": ["r²SCAN single point with band energies, 5 runs (10 atoms, 1,024 k-points, spin-polarised): from 15 s (bands at 142 k-points) to 39 s (bands at 269 k-points) on 16 vCPUs (Intel Xeon), summing to 2.2 min.", "BoltzTraP2, band interpolation and Boltzmann transport (10 atoms, 11 bands, 497 irreducible k-points): 9 s on 4 vCPUs (AMD EPYC).", "Together these used 37 vCPU-minutes."]}}